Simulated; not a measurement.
{"formula": "NbS4", "space_group": "C2/c", "property": "point defect", "of": {"defect": "Br on S's site", "site": ["S", "8f", 0.0114, 0.1539, 0.019]}, "method": {"name": "r²SCAN+rVV10 supercell at one k-point, searched from several starting structures in PBEsol, corrected for its size, and set against HSE06's band edges", "program": "VASP 6.6.1, with our DFT code for the band edges and the permittivity, and pydefect 0.10.1 for the correction", "known_error": "Twenty donors' levels were 0.15 eV from measured ones on average, but the seven deeper than 0.1 eV were 0.4 off and the worst 1.4; formation energies were 0.5 eV off for Schottky and Frenkel pairs, nearly all in halides, and a like calculation of neutral oxygen vacancies was 0.8 eV off."}, "notes": ["Charges from +1 to −1 were calculated, in a supercell of 60 atoms whose images lie 10.5 Å apart. There, at one mean-value k-point, away from Γ, VASP relaxed twelve defect structures with PBEsol, and then, with r²SCAN+rVV10, the best at each charge that the defect held. A relaxation stops, often at its first step in the second functional, once it is predicted to gain under 4 meV more in the first or 8 meV in the second, and that gain is counted. One that runs out of steps may have up to 50 meV left. The size correction (after Kumagai and Oba) uses a static permittivity of 5.1 to 11.8 by axis. Of three sites it is on the one that is lowest at a charge of +1, by 0.12 and 0.16 eV in PBEsol. Its other charges were started only there, and on another site its levels may differ. Of the four sites that S has, only three were calculated.", "Br₂ is taken as no richer than at 1000 K and 1 bar, and all else is at 0 K."], "caution": "Some of these results are doubtful; see the notes after them.", "values": {"host_band_gap_eV": 1.61, "stable_charges": [0, -1], "further_charges_may_be_stable": true, "transition_levels": [{"charges": "0/-1", "above_valence_band_eV": 0.21, "below_conduction_band_eV": 1.39, "kind": "probably a shallow acceptor"}], "formation_energy_with_fermi_level_at_valence_band_top_eV": {"0": 1.73, "-1": 1.94}, "formation_energy_with_fermi_level_in_mid_gap_eV": 1.14, "growth_for_these_energies": {"favours_the_defect": "most", "chemical_potentials_from_elements_at_0_K_eV": {"Br": -1.08, "S": 0.0}, "in_equilibrium_with": ["the phases into which the crystal would decompose, in its place", "Br₂ gas at 1000 K and 1 bar", "elemental S"]}, "unpaired_electrons": {"0": 1, "-1": 0}}, "structure": {"cell": {"a": 13.261, "b": 10.491, "c": 7.012, "beta": 112.78}, "sites": [["Nb", "8f", 0.133, 0.2516, 0.3828], ["S", "8f", 0.0114, 0.1539, 0.019], ["S", "8f", 0.03, 0.3488, 0.0361], ["S", "8f", 0.2265, 0.3099, 0.7564], ["S", "8f", 0.2474, 0.4407, 0.5558]], "relaxed_in": "r²SCAN+rVV10", "starting_structure": "a guess, made by putting other elements into another crystal's structure, and relaxing or resizing it with learned potentials"}, "ground_state": {"method": "r²SCAN+rVV10", "program": "our DFT code", "energy_above_hull_meV_per_atom": 16, "magnetic_order": "none"}, "notes_on_the_results": {"notes": ["Aligned by the mean electrostatic potential, HSE06's valence-band top lies 0.29 eV below r²SCAN+rVV10's, and its conduction-band bottom 0.22 eV above r²SCAN+rVV10's, whose gap is 1.10 eV with the supercell's settings. Unless it is said below, a deep level stays put while those edges move, so its depth changes by that edge's shift.", "At a charge of 0 the hole has a wide orbital made of the band's own states, so that hole's energy is counted from the valence-band top, and moves with it from r²SCAN to HSE06.", "At a charge of 0, with one unpaired electron and 70% of the atoms' spin on three Nb, it has 1 Nb at 2.65 Å and 2 S at 2.82 to 3.17 Å, where S had 1 S at 2.06 Å and 1 Nb at 2.49 Å, and lies 0.7 Å off the site. At a charge of −1, it has 1 Nb at 2.67 Å and 2 S at 2.81 to 3.19 Å, where S had 1 S at 2.06 Å and 1 Nb at 2.49 Å, and lies 0.8 Å off the site.", "These energies put the crystal 16 meV per atom above its competing phases of other formulas, which is within the functional's error, so it is taken as level with them, which narrows the chemical potentials' range or fixes them.", "The following capture's numbers are only for information, and aren't settled, since a carrier has a wide orbital, which so small a cell confines. At a charge of 0 the defect can capture an electron from the conduction-band bottom, which frees 1.39 eV. The atoms then move, by 1.9 amu^½ Å in mass-weighted distance, and give 0.13 eV to phonons, so the emission peaks at 1.26 eV. By the forces that set off that motion, the phonons' mean energy is 25 meV, and so the Huang–Rhys factor is 5.4. That makes the band 0.13 eV wide at half its height in the cold, and 0.20 eV at 300 K. The two states' parabolas cross 3.0 eV up, which is the classical barrier to capture without light. Any error in HSE06's gap passes into these energies.", "By a count of its electrons it could be a donor, but no run at a positive charge gave a state that is counted. r²SCAN's valence band lies above HSE06's, and may cover a donor level. So any level near that band may be wrong, and a positive charge may be stable.", "The level (0/−1) is probably shallow, since nearly all of its depth is the correction for the cell's size. Only the nearest neighbours are listed, so longer bonds may be left out.", "The remaining notes are on the crystal's structure and ground state.", "Learned potentials relaxed some other structures of this formula and put them higher, and DFT didn't calculate them, so one may still be lower.", "At its size, the gap in r²SCAN+rVV10 is typically 20 to 40% too narrow, by our tests, and can be under half the real one."]}, "run_times": {"this_property": ["Our DFT code, r²SCAN single point (20 atoms, 24 k-points): 9 s on 4 vCPUs (AMD EPYC).", "Our DFT code, r²SCAN single point (20 atoms, 96 k-points): 10 s on 16 vCPUs (AMD EPYC).", "Our DFT code, r²SCAN single point with band energies, 2 runs (20 atoms, 24 k-points): 12 s (bands at 68 k-points) and 13 s (bands at 54 k-points) on 16 vCPUs (AMD EPYC).", "Our DFT code, r²SCAN single point with band energies, 2 runs (20 atoms): 16 s (24 k-points, bands at 15 k-points) and 16 s (45 k-points, bands at 4 k-points) on 4 vCPUs (AMD EPYC).", "Our DFT code, HSE06 single point with band energies (20 atoms, 36 k-points, bands at 5 k-points): 2.7 min on 32 vCPUs (AMD EPYC).", "Our DFT code, r²SCAN DFPT Γ-point phonons, permittivity and Born charges with their ground state (20 atoms, 60 k-points, further k-points of its own for the field's response): 2.2 min on 16 vCPUs (AMD EPYC).", "pydefect, finite-size charge corrections, 13 runs: 2 to 4 s each on 4 vCPUs, summing to 37 s.", "Its runs, timed or not, include those on the perfect crystal, and any on an element, but not those behind its hull of competing phases."]}}